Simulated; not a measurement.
{"material": "amorphous Ca₀.₉Al₀.₁O₀.₉N₀.₁ on GaN", "family": "amorphous insulators on GaN and silicon carbide", "design": {"channel": "GaN", "host": "Ca", "guest": "Al", "share": 0.1, "nitrogen": 0.1}, "what": "one periodic stack of amorphous Ca₀.₉Al₀.₁O₀.₉N₀.₁ and GaN(0001), with two interfaces", "formula": "Al6Ca54Ga120H18N126O63", "method": "Quenched from the melt with the learned potential PET-MAD, and partly relaxed in r²SCAN with the channel's inner planes held. The barriers use this stack's line-up, HSE06 edges for the channel, and dielectric-dependent PBE0 edges for the vibrating glass. The channel is two mirrored halves, whose backs are capped with hydrogen and face each other across a gap.", "check_against_measurements": {"summary": "Barriers for holes were compared with 18 photoemission values from three groups, mostly of simple oxides on GaN. A change of insulator within one group's values was 0.63 eV off, against 1.03 eV for predicting no change, but among the metal oxides alone it was hardly better than predicting no change. Barriers for electrons failed the same check (1.6 eV off, no better than no change), and oxynitrides, the interface's own dipole and the other properties are unchecked.", "properties": {"barrier for holes": {"bar": "missed, with an error in a change of 0.63 eV, where 0.5 was allowed and predicting no change gives 1.03", "least_change_taken_as_resolved": "0.65 eV"}}, "failed": {"barrier for electrons": "an error in a change of 1.63 eV, against a bar of 0.50 and 1.60 for predicting no change"}}, "known_limit": "Against 12 measured cases on GaN and SiC, ten of this method's conduction edges were within about 0.8 eV, as often high as low. MgO's was about 3 eV too low, and that of an oxide of Al and Ti 1.5 eV too high. So a change in the barrier for electrons between insulators was no better than predicting none.", "caveats": ["By our own rule, a cell is partly crystallised if its cations' strongest Bragg peak is over half a perfect crystal's. Glassy ones have 0.15 to 0.4 of it, and some lie between.", "The hybrid's gaps of these glasses can miss those of real films by about 2 eV either way. Silica's is 9.9 eV against a measured 8.9 (Afanas'ev and Stesmans, 2000), and MgO's barriers on GaN are 2.3 eV for holes and 0.1 for electrons, against a measured 1.2 and 2.8 (Supardan and colleagues, 2019)."], "quench_ps": 13.8, "partly_crystallised": false, "strongest_bragg_peak_of_the_cations": 0.252, "barriers_ev": {"electrons": null, "holes": null}, "r2scan_gap_at_one_k_point_ev": 0.052, "largest_force_left_ev_angstrom": 0.419, "structure_from_learned_potential": {"lattice_angstrom": [[9.567, 5.524, 0.0], [-9.567, 5.524, 0.0], [0.0, 0.0, 50.901]], "sites_fractional": [["Ga", 0.999, 0.4958, 0.5439], ["Ga", 0.1679, 0.8293, 0.5525], ["Ga", 0.9907, 0.9813, 0.5518], ["Ga", 0.1728, 0.3371, 0.5525], ["Ga", 0.3322, 0.6625, 0.5501], ["Ga", 0.3261, 0.1618, 0.5504], ["Ga", 0.5048, 0.504, 0.5536], ["Ga", 0.6687, 0.8321, 0.5423], ["Ga", 0.5014, 0.0008, 0.5435], ["Ga", 0.6657, 0.3264, 0.5547], ["Ga", 0.8395, 0.6583, 0.5523], ["Ga", 0.841, 0.1659, 0.5537], ["N", 0.1667, 0.6651, 0.5384], ["N", 0.332, 0.9963, 0.5384], ["N", 0.1572, 0.1604, 0.54], ["N", 0.3372, 0.4992, 0.5381], ["N", 0.4991, 0.8313, 0.538], ["N", 0.4998, 0.3308, 0.5406], ["N", 0.674, 0.666, 0.5388], ["N", 0.8351, 0.0003, 0.5379], ["N", 0.6723, 0.1651, 0.5396], ["N", 0.8281, 0.4888, 0.5384], ["N", 0.0028, 0.8242, 0.5383], ["N", 0.0037, 0.3308, 0.5388], ["Ga", 0.1677, 0.6683, 0.4992], ["Ga", 0.3308, 0.9998, 0.4991], ["Ga", 0.165, 0.1663, 0.5007], ["Ga", 0.3338, 0.4986, 0.5002], ["Ga", 0.4984, 0.8317, 0.4979], ["Ga", 0.5003, 0.3334, 0.5012], ["Ga", 0.6672, 0.6633, 0.4995], ["Ga", 0.8365, 0.0028, 0.4992], ["Ga", 0.6704, 0.1699, 0.4999], ["Ga", 0.8308, 0.4987, 0.4995], ["Ga", 0.0001, 0.8322, 0.5002], ["Ga", 0.0012, 0.3314, 0.4996], ["N", 0.0, 0.5, 0.4876], ["N", 0.1667, 0.8333, 0.4876], ["N", 0.0, 0.0, 0.4876], ["N", 0.1667, 0.3333, 0.4876], ["N", 0.3333, 0.6667, 0.4876], ["N", 0.3333, 0.1667, 0.4876], ["N", 0.5, 0.5, 0.4876], ["N", 0.6667, 0.8333, 0.4876], ["N", 0.5, 0.0, 0.4876], ["N", 0.6667, 0.3333, 0.4876], ["N", 0.8333, 0.6667, 0.4876], ["N", 0.8333, 0.1667, 0.4876], ["Ga", 0.0, 0.5, 0.4492], ["Ga", 0.1667, 0.8333, 0.4492], ["Ga", 0.0, 0.0, 0.4492], ["Ga", 0.1667, 0.3333, 0.4492], ["Ga", 0.3333, 0.6667, 0.4492], ["Ga", 0.3333, 0.1667, 0.4492], ["Ga", 0.5, 0.5, 0.4492], ["Ga", 0.6667, 0.8333, 0.4492], ["Ga", 0.5, 0.0, 0.4492], ["Ga", 0.6667, 0.3333, 0.4492], ["Ga", 0.8333, 0.6667, 0.4492], ["Ga", 0.8333, 0.1667, 0.4492], ["N", 0.1667, 0.6667, 0.4366], ["N", 0.3333, 1.0, 0.4366], ["N", 0.1667, 0.1667, 0.4366], ["N", 0.3333, 0.5, 0.4366], ["N", 0.5, 0.8333, 0.4366], ["N", 0.5, 0.3333, 0.4366], ["N", 0.6667, 0.6667, 0.4366], ["N", 0.8333, 1.0, 0.4366], ["N", 0.6667, 0.1667, 0.4366], ["N", 0.8333, 0.5, 0.4366], ["N", 0.0, 0.8333, 0.4366], ["N", 1.0, 0.3333, 0.4366], ["Ga", 0.1667, 0.6667, 0.3982], ["Ga", 0.3333, 1.0, 0.3982], ["Ga", 0.1667, 0.1667, 0.3982], ["Ga", 0.3333, 0.5, 0.3982], ["Ga", 0.5, 0.8333, 0.3982], ["Ga", 0.5, 0.3333, 0.3982], ["Ga", 0.6667, 0.6667, 0.3982], ["Ga", 0.8333, 1.0, 0.3982], ["Ga", 0.6667, 0.1667, 0.3982], ["Ga", 0.8333, 0.5, 0.3982], ["Ga", 0.0, 0.8333, 0.3982], ["Ga", 1.0, 0.3333, 0.3982], ["N", 0.0, 0.5, 0.3856], ["N", 0.1667, 0.8333, 0.3856], ["N", 0.0, 0.0, 0.3856], ["N", 0.1667, 0.3333, 0.3856], ["N", 0.3333, 0.6667, 0.3856], ["N", 0.3333, 0.1667, 0.3856], ["N", 0.5, 0.5, 0.3856], ["N", 0.6667, 0.8333, 0.3856], ["N", 0.5, 0.0, 0.3856], ["N", 0.6667, 0.3333, 0.3856], ["N", 0.8333, 0.6667, 0.3856], ["N", 0.8333, 0.1667, 0.3856], ["Ga", 0.0, 0.5, 0.3471], ["Ga", 0.1667, 0.8333, 0.3471], ["Ga", 0.0, 0.0, 0.3471], ["Ga", 0.1667, 0.3333, 0.3471], ["Ga", 0.3333, 0.6667, 0.3471], ["Ga", 0.3333, 0.1667, 0.3471], ["Ga", 0.5, 0.5, 0.3471], ["Ga", 0.6667, 0.8333, 0.3471], ["Ga", 0.5, 0.0, 0.3471], ["Ga", 0.6667, 0.3333, 0.3471], ["Ga", 0.8333, 0.6667, 0.3471], ["Ga", 0.8333, 0.1667, 0.3471], ["N", 0.1667, 0.6667, 0.3345], ["N", 0.3333, 1.0, 0.3345], ["N", 0.1667, 0.1667, 0.3345], ["N", 0.3333, 0.5, 0.3345], ["N", 0.5, 0.8333, 0.3345], ["N", 0.5, 0.3333, 0.3345], ["N", 0.6667, 0.6667, 0.3345], ["N", 0.8333, 1.0, 0.3345], ["N", 0.6667, 0.1667, 0.3345], ["N", 0.8333, 0.5, 0.3345], ["N", 0.0, 0.8333, 0.3345], ["N", 1.0, 0.3333, 0.3345], ["H", 0.3333, 1.0, 0.3145], ["H", 0.1667, 0.1667, 0.3145], ["H", 0.3333, 0.5, 0.3145], ["H", 0.5, 0.8333, 0.3145], ["H", 0.6667, 0.6667, 0.3145], ["H", 0.6667, 0.1667, 0.3145], ["H", 0.8333, 0.5, 0.3145], ["H", 0.0, 0.8333, 0.3145], ["H", 1.0, 0.3333, 0.3145], ["Ga", 0.0032, 0.5009, 0.0067], ["Ga", 0.1684, 0.8476, 0.9981], ["Ga", 0.9999, 0.9989, 0.0084], ["Ga", 0.17, 0.3249, 0.9972], ["Ga", 0.3143, 0.6529, 0.9988], ["Ga", 0.3503, 0.1699, 0.998], ["Ga", 0.5028, 0.5094, 0.9989], ["Ga", 0.6755, 0.8358, 0.9988], ["Ga", 0.4976, 0.9876, 0.9973], ["Ga", 0.6618, 0.3306, 0.0125], ["Ga", 0.8339, 0.6569, 0.9988], ["Ga", 0.837, 0.1746, 0.9968], ["N", 0.1622, 0.6756, 0.0128], ["N", 0.3405, 0.0011, 0.0122], ["N", 0.1752, 0.1625, 0.0121], ["N", 0.3282, 0.4938, 0.012], ["N", 0.4961, 0.8208, 0.0108], ["N", 0.5, 0.3421, 0.0143], ["N", 0.6741, 0.6685, 0.0123], ["N", 0.836, 0.0095, 0.0126], ["N", 0.6641, 0.1615, 0.012], ["N", 0.8347, 0.4954, 0.0151], ["N", 0.9949, 0.828, 0.013], ["N", 0.0061, 0.3337, 0.0117], ["Ga", 0.1691, 0.6703, 0.0516], ["Ga", 0.3349, 0.0005, 0.0503], ["Ga", 0.1704, 0.1689, 0.0513], ["Ga", 0.3327, 0.4996, 0.0503], ["Ga", 0.4991, 0.831, 0.0498], ["Ga", 0.4954, 0.3345, 0.0526], ["Ga", 0.6673, 0.6668, 0.0505], ["Ga", 0.8311, 0.0003, 0.0516], ["Ga", 0.6659, 0.1608, 0.0516], ["Ga", 0.8355, 0.5029, 0.0536], ["Ga", 0.9998, 0.8305, 0.0517], ["Ga", 0.0011, 0.3312, 0.0511], ["N", 0.0, 0.5, 0.0636], ["N", 0.1667, 0.8333, 0.0636], ["N", 0.0, 0.0, 0.0636], ["N", 0.1667, 0.3333, 0.0636], ["N", 0.3333, 0.6667, 0.0636], ["N", 0.3333, 0.1667, 0.0636], ["N", 0.5, 0.5, 0.0636], ["N", 0.6667, 0.8333, 0.0636], ["N", 0.5, 0.0, 0.0636], ["N", 0.6667, 0.3333, 0.0636], ["N", 0.8333, 0.6667, 0.0636], ["N", 0.8333, 0.1667, 0.0636], ["Ga", 0.0, 0.5, 0.102], ["Ga", 0.1667, 0.8333, 0.102], ["Ga", 0.0, 0.0, 0.102], ["Ga", 0.1667, 0.3333, 0.102], ["Ga", 0.3333, 0.6667, 0.102], ["Ga", 0.3333, 0.1667, 0.102], ["Ga", 0.5, 0.5, 0.102], ["Ga", 0.6667, 0.8333, 0.102], ["Ga", 0.5, 0.0, 0.102], ["Ga", 0.6667, 0.3333, 0.102], ["Ga", 0.8333, 0.6667, 0.102], ["Ga", 0.8333, 0.1667, 0.102], ["N", 0.1667, 0.6667, 0.1146], ["N", 0.3333, 1.0, 0.1146], ["N", 0.1667, 0.1667, 0.1146], ["N", 0.3333, 0.5, 0.1146], ["N", 0.5, 0.8333, 0.1146], ["N", 0.5, 0.3333, 0.1146], ["N", 0.6667, 0.6667, 0.1146], ["N", 0.8333, 1.0, 0.1146], ["N", 0.6667, 0.1667, 0.1146], ["N", 0.8333, 0.5, 0.1146], ["N", 0.0, 0.8333, 0.1146], ["N", 1.0, 0.3333, 0.1146], ["Ga", 0.1667, 0.6667, 0.1531], ["Ga", 0.3333, 1.0, 0.1531], ["Ga", 0.1667, 0.1667, 0.1531], ["Ga", 0.3333, 0.5, 0.1531], ["Ga", 0.5, 0.8333, 0.1531], ["Ga", 0.5, 0.3333, 0.1531], ["Ga", 0.6667, 0.6667, 0.1531], ["Ga", 0.8333, 1.0, 0.1531], ["Ga", 0.6667, 0.1667, 0.1531], ["Ga", 0.8333, 0.5, 0.1531], ["Ga", 0.0, 0.8333, 0.1531], ["Ga", 1.0, 0.3333, 0.1531], ["N", 0.0, 0.5, 0.1656], ["N", 0.1667, 0.8333, 0.1656], ["N", 0.0, 0.0, 0.1656], ["N", 0.1667, 0.3333, 0.1656], ["N", 0.3333, 0.6667, 0.1656], ["N", 0.3333, 0.1667, 0.1656], ["N", 0.5, 0.5, 0.1656], ["N", 0.6667, 0.8333, 0.1656], ["N", 0.5, 0.0, 0.1656], ["N", 0.6667, 0.3333, 0.1656], ["N", 0.8333, 0.6667, 0.1656], ["N", 0.8333, 0.1667, 0.1656], ["Ga", 0.0, 0.5, 0.2041], ["Ga", 0.1667, 0.8333, 0.2041], ["Ga", 0.0, 0.0, 0.2041], ["Ga", 0.1667, 0.3333, 0.2041], ["Ga", 0.3333, 0.6667, 0.2041], ["Ga", 0.3333, 0.1667, 0.2041], ["Ga", 0.5, 0.5, 0.2041], ["Ga", 0.6667, 0.8333, 0.2041], ["Ga", 0.5, 0.0, 0.2041], ["Ga", 0.6667, 0.3333, 0.2041], ["Ga", 0.8333, 0.6667, 0.2041], ["Ga", 0.8333, 0.1667, 0.2041], ["N", 0.1667, 0.6667, 0.2167], ["N", 0.3333, 1.0, 0.2167], ["N", 0.1667, 0.1667, 0.2167], ["N", 0.3333, 0.5, 0.2167], ["N", 0.5, 0.8333, 0.2167], ["N", 0.5, 0.3333, 0.2167], ["N", 0.6667, 0.6667, 0.2167], ["N", 0.8333, 1.0, 0.2167], ["N", 0.6667, 0.1667, 0.2167], ["N", 0.8333, 0.5, 0.2167], ["N", 0.0, 0.8333, 0.2167], ["N", 1.0, 0.3333, 0.2167], ["H", 0.3333, 1.0, 0.2367], ["H", 0.1667, 0.1667, 0.2367], ["H", 0.3333, 0.5, 0.2367], ["H", 0.5, 0.8333, 0.2367], ["H", 0.6667, 0.6667, 0.2367], ["H", 0.6667, 0.1667, 0.2367], ["H", 0.8333, 0.5, 0.2367], ["H", 0.0, 0.8333, 0.2367], ["H", 1.0, 0.3333, 0.2367], ["N", 0.069, 0.7869, 0.8503], ["O", 0.9444, 0.9243, 0.5862], ["Al", 0.3522, 0.527, 0.5991], ["Ca", 0.8722, 0.6365, 0.7442], ["Ca", 0.3443, 0.7316, 0.8971], ["Ca", 0.0753, 0.0301, 0.9454], ["O", 0.1453, 0.279, 0.8087], ["O", 0.3025, 0.0307, 0.6904], ["O", 0.0497, 0.2074, 0.6447], ["O", 0.8661, 0.1688, 0.5887], ["Ca", 0.4479, 0.2686, 0.7133], ["Ca", 0.3231, 0.2402, 0.8174], ["O", 0.0202, 0.1031, 0.7482], ["Ca", 0.1065, 0.3352, 0.7081], ["Ca", 0.1566, 0.0321, 0.7277], ["O", 0.1172, 0.7874, 0.7507], ["Ca", 0.849, 0.9827, 0.7185], ["Ca", 0.3785, 0.0354, 0.9351], ["O", 0.9989, 0.9771, 0.6889], ["Ca", 0.0999, 0.4253, 0.9382], ["Ca", 0.5933, 0.8204, 0.8393], ["Ca", 0.0477, 0.1363, 0.6038], ["Ca", 0.6654, 0.0797, 0.6122], ["N", 0.5829, 0.795, 0.9074], ["O", 0.6778, 0.6852, 0.8477], ["Ca", 0.0943, 0.4139, 0.6364], ["O", 0.1003, 0.6787, 0.6436], ["N", 0.6673, 0.2894, 0.7032], ["O", 0.4149, 0.7681, 0.7317], ["Ca", 0.5538, 0.978, 0.7136], ["Ca", 0.763, 0.4708, 0.6216], ["Ca", 0.1753, 0.1324, 0.666], ["O", 0.9713, 0.9147, 0.8105], ["Ca", 0.6896, 0.0255, 0.9334], ["O", 0.1431, 0.5102, 0.6814], ["Ca", 0.3081, 0.7578, 0.6216], ["Ca", 0.8308, 0.2949, 0.7357], ["Al", 0.1052, 0.945, 0.8327], ["Ca", 0.0195, 0.569, 0.8649], ["Ca", 0.0781, 0.5969, 0.7834], ["O", 0.8756, 0.4213, 0.6581], ["Ca", 0.7193, 0.6761, 0.9415], ["O", 0.3028, 0.7112, 0.7977], ["Ca", 0.7223, 0.7482, 0.6011], ["O", 0.1542, 0.2742, 0.9624], ["O", 0.2725, 0.2935, 0.6972], ["Ca", 0.9551, 0.0977, 0.8266], ["O", 0.7942, 0.4624, 0.8559], ["O", 0.7086, 0.8554, 0.9636], ["O", 0.9811, 0.5069, 0.9113], ["O", 0.8631, 0.5686, 0.7871], ["O", 0.7678, 0.7659, 0.7418], ["Ca", 0.2081, 0.2616, 0.8821], ["O", 0.1693, 0.9876, 0.6328], ["Ca", 0.4859, 0.816, 0.773], ["Ca", 0.4767, 0.7294, 0.9499], ["Al", 0.0297, 0.5668, 0.6712], ["O", 0.3332, 0.5538, 0.6329], ["Ca", 0.7368, 0.5211, 0.6835], ["O", 0.833, 0.2153, 0.9623], ["Ca", 0.7789, 0.762, 0.8873], ["O", 0.2677, 0.0113, 0.8168], ["Al", 0.6982, 0.0778, 0.7802], ["O", 0.5012, 0.3291, 0.6463], ["O", 0.1618, 0.9029, 0.9646], ["O", 0.1893, 0.8375, 0.5887], ["O", 0.2358, 0.1378, 0.9146], ["O", 0.8442, 0.6039, 0.9651], ["Ca", 0.2932, 0.9626, 0.7747], ["O", 0.3574, 0.1584, 0.7516], ["O", 0.7924, 0.6694, 0.6419], ["Ca", 0.2505, 0.5041, 0.8264], ["O", 0.5595, 0.3385, 0.8112], ["O", 0.8782, 0.2082, 0.6967], ["O", 0.6413, 0.5329, 0.9029], ["O", 0.3663, 0.6995, 0.8551], ["Al", 0.2769, 0.9981, 0.6062], ["Ca", 0.3884, 0.4358, 0.6639], ["Ca", 0.5671, 0.6916, 0.7202], ["O", 0.5214, 0.0394, 0.7784], ["Ca", 0.0476, 0.7086, 0.9364], ["O", 0.8379, 0.6248, 0.5874], ["N", 0.721, 0.9663, 0.8042], ["O", 0.1029, 0.071, 0.8551], ["Ca", 0.472, 0.5713, 0.8849], ["N", 0.5135, 0.5344, 0.5899], ["Ca", 0.8056, 0.3829, 0.8152], ["Ca", 0.2834, 0.8216, 0.8329], ["O", 0.4255, 0.0002, 0.619], ["O", 0.623, 0.1931, 0.9198], ["Ca", 0.1846, 0.6657, 0.7231], ["Ca", 0.0463, 0.2799, 0.7724], ["Ca", 0.9962, 0.7805, 0.6146], ["O", 0.1962, 0.3659, 0.5894], ["Ca", 0.5706, 0.2712, 0.7711], ["O", 0.5638, 0.5636, 0.6879], ["Ca", 0.4708, 0.3202, 0.6036], ["Ca", 0.8345, 0.0443, 0.6617], ["Ca", 0.6722, 0.2864, 0.9567], ["O", 0.2481, 0.6136, 0.9644], ["O", 0.4293, 0.2136, 0.9651], ["O", 0.3647, 0.3948, 0.8528], ["Ca", 0.8593, 0.9162, 0.7746], ["O", 0.6551, 0.3005, 0.5905], ["O", 0.6593, 0.8785, 0.6915], ["O", 0.9469, 0.8385, 0.9186], ["O", 0.5085, 0.5416, 0.9635], ["Ca", 0.6372, 0.7368, 0.658], ["O", 0.2931, 0.1345, 0.5864], ["O", 0.2453, 0.8447, 0.9101], ["Ca", 0.5902, 0.4501, 0.8486], ["O", 0.0426, 0.4873, 0.825], ["N", 0.69, 0.3892, 0.726], ["O", 0.6813, 0.1385, 0.6558], ["Ca", 0.4675, 0.1207, 0.6582], ["O", 0.071, 0.4523, 0.7446], ["O", 0.2757, 0.4581, 0.9096], ["O", 0.5073, 0.9698, 0.9617], ["O", 0.6953, 0.8995, 0.6272], ["O", 0.7111, 0.0289, 0.7468], ["O", 0.985, 0.6447, 0.6964], ["Al", 0.7805, 0.2683, 0.6786], ["Ca", 0.1305, 0.9299, 0.8889], ["Ca", 0.8596, 0.6868, 0.8234], ["O", 0.3337, 0.6646, 0.5856], ["Ca", 0.3633, 0.3486, 0.9397], ["O", 0.8157, 0.259, 0.7803], ["Ca", 0.7499, 0.4023, 0.8985], ["Ca", 0.0907, 0.8499, 0.6735]]}, "structure_after_r2scan": {"lattice_angstrom": [[9.567, 5.524, 0.0], [-9.567, 5.524, 0.0], [0.0, 0.0, 50.901]], "sites_fractional": [["Ga", 0.0006, 0.5001, 0.5443], ["Ga", 0.1738, 0.8388, 0.5527], ["Ga", 0.9912, 0.9854, 0.5517], ["Ga", 0.1734, 0.3403, 0.553], ["Ga", 0.3344, 0.6674, 0.5496], ["Ga", 0.3305, 0.1646, 0.5517], ["Ga", 0.5051, 0.5061, 0.5536], ["Ga", 0.6676, 0.8344, 0.5419], ["Ga", 0.5066, 0.0013, 0.5549], ["Ga", 0.6648, 0.3274, 0.5552], ["Ga", 0.8422, 0.6633, 0.5514], ["Ga", 0.8368, 0.1705, 0.554], ["N", 0.1671, 0.6698, 0.5383], ["N", 0.3373, 0.0023, 0.5389], ["N", 0.1598, 0.164, 0.5405], ["N", 0.3365, 0.5006, 0.5381], ["N", 0.4989, 0.8318, 0.5371], ["N", 0.501, 0.3346, 0.5404], ["N", 0.6757, 0.6692, 0.5385], ["N", 0.8351, 0.004, 0.5381], ["N", 0.6733, 0.1705, 0.5394], ["N", 0.8296, 0.4925, 0.5383], ["N", 0.005, 0.8294, 0.5381], ["N", 0.0054, 0.3348, 0.5391], ["Ga", 0.1679, 0.6693, 0.4996], ["Ga", 0.3347, 0.0008, 0.501], ["Ga", 0.1663, 0.1666, 0.5014], ["Ga", 0.3338, 0.4993, 0.5005], ["Ga", 0.4976, 0.8344, 0.4992], ["Ga", 0.5004, 0.333, 0.5017], ["Ga", 0.6672, 0.6641, 0.4997], ["Ga", 0.8364, 0.0038, 0.4996], ["Ga", 0.6671, 0.1673, 0.5015], ["Ga", 0.8301, 0.4977, 0.4999], ["Ga", 0.0013, 0.8331, 0.5004], ["Ga", 0.0007, 0.3312, 0.5002], ["N", 0.0, 0.5, 0.4876], ["N", 0.1667, 0.8333, 0.4876], ["N", 0.0, 0.0, 0.4876], ["N", 0.1667, 0.3333, 0.4876], ["N", 0.3333, 0.6667, 0.4876], ["N", 0.3333, 0.1667, 0.4876], ["N", 0.5, 0.5, 0.4876], ["N", 0.6667, 0.8333, 0.4876], ["N", 0.5, 0.0, 0.4876], ["N", 0.6667, 0.3333, 0.4876], ["N", 0.8333, 0.6667, 0.4876], ["N", 0.8333, 0.1667, 0.4876], ["Ga", 0.0, 0.5, 0.4492], ["Ga", 0.1667, 0.8333, 0.4492], ["Ga", 0.0, 0.0, 0.4492], ["Ga", 0.1667, 0.3333, 0.4492], ["Ga", 0.3333, 0.6667, 0.4492], ["Ga", 0.3333, 0.1667, 0.4492], ["Ga", 0.5, 0.5, 0.4492], ["Ga", 0.6667, 0.8333, 0.4492], ["Ga", 0.5, 0.0, 0.4492], ["Ga", 0.6667, 0.3333, 0.4492], ["Ga", 0.8333, 0.6667, 0.4492], ["Ga", 0.8333, 0.1667, 0.4492], ["N", 0.1667, 0.6667, 0.4366], ["N", 0.3333, 1.0, 0.4366], ["N", 0.1667, 0.1667, 0.4366], ["N", 0.3333, 0.5, 0.4366], ["N", 0.5, 0.8333, 0.4366], ["N", 0.5, 0.3333, 0.4366], ["N", 0.6667, 0.6667, 0.4366], ["N", 0.8333, 1.0, 0.4366], ["N", 0.6667, 0.1667, 0.4366], ["N", 0.8333, 0.5, 0.4366], ["N", 0.0, 0.8333, 0.4366], ["N", 1.0, 0.3333, 0.4366], ["Ga", 0.1667, 0.6667, 0.3982], ["Ga", 0.3333, 1.0, 0.3982], ["Ga", 0.1667, 0.1667, 0.3982], ["Ga", 0.3333, 0.5, 0.3982], ["Ga", 0.5, 0.8333, 0.3982], ["Ga", 0.5, 0.3333, 0.3982], ["Ga", 0.6667, 0.6667, 0.3982], ["Ga", 0.8333, 1.0, 0.3982], ["Ga", 0.6667, 0.1667, 0.3982], ["Ga", 0.8333, 0.5, 0.3982], ["Ga", 0.0, 0.8333, 0.3982], ["Ga", 1.0, 0.3333, 0.3982], ["N", 0.0, 0.5, 0.3856], ["N", 0.1667, 0.8333, 0.3856], ["N", 0.0, 0.0, 0.3856], ["N", 0.1667, 0.3333, 0.3856], ["N", 0.3333, 0.6667, 0.3856], ["N", 0.3333, 0.1667, 0.3856], ["N", 0.5, 0.5, 0.3856], ["N", 0.6667, 0.8333, 0.3856], ["N", 0.5, 0.0, 0.3856], ["N", 0.6667, 0.3333, 0.3856], ["N", 0.8333, 0.6667, 0.3856], ["N", 0.8333, 0.1667, 0.3856], ["Ga", 0.0, 0.5, 0.3471], ["Ga", 0.1667, 0.8333, 0.3471], ["Ga", 0.0, 0.0, 0.3471], ["Ga", 0.1667, 0.3333, 0.3471], ["Ga", 0.3333, 0.6667, 0.3471], ["Ga", 0.3333, 0.1667, 0.3471], ["Ga", 0.5, 0.5, 0.3471], ["Ga", 0.6667, 0.8333, 0.3471], ["Ga", 0.5, 0.0, 0.3471], ["Ga", 0.6667, 0.3333, 0.3471], ["Ga", 0.8333, 0.6667, 0.3471], ["Ga", 0.8333, 0.1667, 0.3471], ["N", 0.1667, 0.6667, 0.3345], ["N", 0.3333, 1.0, 0.3345], ["N", 0.1667, 0.1667, 0.3345], ["N", 0.3333, 0.5, 0.3345], ["N", 0.5, 0.8333, 0.3345], ["N", 0.5, 0.3333, 0.3345], ["N", 0.6667, 0.6667, 0.3345], ["N", 0.8333, 1.0, 0.3345], ["N", 0.6667, 0.1667, 0.3345], ["N", 0.8333, 0.5, 0.3345], ["N", 0.0, 0.8333, 0.3345], ["N", 1.0, 0.3333, 0.3345], ["H", 0.3333, 1.0, 0.3145], ["H", 0.1667, 0.1667, 0.3145], ["H", 0.3333, 0.5, 0.3145], ["H", 0.5, 0.8333, 0.3145], ["H", 0.6667, 0.6667, 0.3145], ["H", 0.6667, 0.1667, 0.3145], ["H", 0.8333, 0.5, 0.3145], ["H", 0.0, 0.8333, 0.3145], ["H", 1.0, 0.3333, 0.3145], ["Ga", 0.0019, 0.503, 0.0022], ["Ga", 0.1663, 0.8476, 0.998], ["Ga", 0.0007, 0.0004, 0.0074], ["Ga", 0.1678, 0.3258, 0.9971], ["Ga", 0.3118, 0.6539, 0.9988], ["Ga", 0.3469, 0.17, 0.9979], ["Ga", 0.5015, 0.5092, 0.9987], ["Ga", 0.6742, 0.8367, 0.9986], ["Ga", 0.496, 0.9895, 0.9978], ["Ga", 0.6639, 0.3353, 0.011], ["Ga", 0.8338, 0.6609, 0.9991], ["Ga", 0.8386, 0.1749, 0.9964], ["N", 0.1609, 0.6763, 0.0127], ["N", 0.3387, 0.0022, 0.0123], ["N", 0.1746, 0.1645, 0.0124], ["N", 0.3276, 0.4954, 0.0119], ["N", 0.4951, 0.8225, 0.0107], ["N", 0.4997, 0.3422, 0.0139], ["N", 0.6721, 0.6697, 0.0124], ["N", 0.8358, 0.009, 0.0124], ["N", 0.6652, 0.1647, 0.0117], ["N", 0.8355, 0.4989, 0.0148], ["N", 0.995, 0.8302, 0.0134], ["N", 0.005, 0.3353, 0.0116], ["Ga", 0.1673, 0.6693, 0.051], ["Ga", 0.3342, 0.0002, 0.0502], ["Ga", 0.1701, 0.1691, 0.0511], ["Ga", 0.3324, 0.4995, 0.0501], ["Ga", 0.4986, 0.8308, 0.0496], ["Ga", 0.496, 0.3347, 0.0521], ["Ga", 0.6672, 0.6669, 0.0503], ["Ga", 0.8314, 0.0008, 0.0512], ["Ga", 0.6662, 0.1621, 0.0511], ["Ga", 0.8364, 0.503, 0.0529], ["Ga", 0.9998, 0.8309, 0.0516], ["Ga", 0.0011, 0.3329, 0.0503], ["N", 0.0, 0.5, 0.0636], ["N", 0.1667, 0.8333, 0.0636], ["N", 0.0, 0.0, 0.0636], ["N", 0.1667, 0.3333, 0.0636], ["N", 0.3333, 0.6667, 0.0636], ["N", 0.3333, 0.1667, 0.0636], ["N", 0.5, 0.5, 0.0636], ["N", 0.6667, 0.8333, 0.0636], ["N", 0.5, 0.0, 0.0636], ["N", 0.6667, 0.3333, 0.0636], ["N", 0.8333, 0.6667, 0.0636], ["N", 0.8333, 0.1667, 0.0636], ["Ga", 0.0, 0.5, 0.102], ["Ga", 0.1667, 0.8333, 0.102], ["Ga", 0.0, 0.0, 0.102], ["Ga", 0.1667, 0.3333, 0.102], ["Ga", 0.3333, 0.6667, 0.102], ["Ga", 0.3333, 0.1667, 0.102], ["Ga", 0.5, 0.5, 0.102], ["Ga", 0.6667, 0.8333, 0.102], ["Ga", 0.5, 0.0, 0.102], ["Ga", 0.6667, 0.3333, 0.102], ["Ga", 0.8333, 0.6667, 0.102], ["Ga", 0.8333, 0.1667, 0.102], ["N", 0.1667, 0.6667, 0.1146], ["N", 0.3333, 1.0, 0.1146], ["N", 0.1667, 0.1667, 0.1146], ["N", 0.3333, 0.5, 0.1146], ["N", 0.5, 0.8333, 0.1146], ["N", 0.5, 0.3333, 0.1146], ["N", 0.6667, 0.6667, 0.1146], ["N", 0.8333, 1.0, 0.1146], ["N", 0.6667, 0.1667, 0.1146], ["N", 0.8333, 0.5, 0.1146], ["N", 0.0, 0.8333, 0.1146], ["N", 1.0, 0.3333, 0.1146], ["Ga", 0.1667, 0.6667, 0.1531], ["Ga", 0.3333, 1.0, 0.1531], ["Ga", 0.1667, 0.1667, 0.1531], ["Ga", 0.3333, 0.5, 0.1531], ["Ga", 0.5, 0.8333, 0.1531], ["Ga", 0.5, 0.3333, 0.1531], ["Ga", 0.6667, 0.6667, 0.1531], ["Ga", 0.8333, 1.0, 0.1531], ["Ga", 0.6667, 0.1667, 0.1531], ["Ga", 0.8333, 0.5, 0.1531], ["Ga", 0.0, 0.8333, 0.1531], ["Ga", 1.0, 0.3333, 0.1531], ["N", 0.0, 0.5, 0.1656], ["N", 0.1667, 0.8333, 0.1656], ["N", 0.0, 0.0, 0.1656], ["N", 0.1667, 0.3333, 0.1656], ["N", 0.3333, 0.6667, 0.1656], ["N", 0.3333, 0.1667, 0.1656], ["N", 0.5, 0.5, 0.1656], ["N", 0.6667, 0.8333, 0.1656], ["N", 0.5, 0.0, 0.1656], ["N", 0.6667, 0.3333, 0.1656], ["N", 0.8333, 0.6667, 0.1656], ["N", 0.8333, 0.1667, 0.1656], ["Ga", 0.0, 0.5, 0.2041], ["Ga", 0.1667, 0.8333, 0.2041], ["Ga", 0.0, 0.0, 0.2041], ["Ga", 0.1667, 0.3333, 0.2041], ["Ga", 0.3333, 0.6667, 0.2041], ["Ga", 0.3333, 0.1667, 0.2041], ["Ga", 0.5, 0.5, 0.2041], ["Ga", 0.6667, 0.8333, 0.2041], ["Ga", 0.5, 0.0, 0.2041], ["Ga", 0.6667, 0.3333, 0.2041], ["Ga", 0.8333, 0.6667, 0.2041], ["Ga", 0.8333, 0.1667, 0.2041], ["N", 0.1667, 0.6667, 0.2167], ["N", 0.3333, 1.0, 0.2167], ["N", 0.1667, 0.1667, 0.2167], ["N", 0.3333, 0.5, 0.2167], ["N", 0.5, 0.8333, 0.2167], ["N", 0.5, 0.3333, 0.2167], ["N", 0.6667, 0.6667, 0.2167], ["N", 0.8333, 1.0, 0.2167], ["N", 0.6667, 0.1667, 0.2167], ["N", 0.8333, 0.5, 0.2167], ["N", 0.0, 0.8333, 0.2167], ["N", 1.0, 0.3333, 0.2167], ["H", 0.3333, 1.0, 0.2367], ["H", 0.1667, 0.1667, 0.2367], ["H", 0.3333, 0.5, 0.2367], ["H", 0.5, 0.8333, 0.2367], ["H", 0.6667, 0.6667, 0.2367], ["H", 0.6667, 0.1667, 0.2367], ["H", 0.8333, 0.5, 0.2367], ["H", 0.0, 0.8333, 0.2367], ["H", 1.0, 0.3333, 0.2367], ["N", 0.0577, 0.7841, 0.8492], ["O", 0.9412, 0.9301, 0.5858], ["Al", 0.3518, 0.534, 0.5989], ["Ca", 0.8727, 0.6412, 0.7462], ["Ca", 0.3244, 0.7219, 0.8988], ["Ca", 0.0632, 0.0279, 0.9447], ["O", 0.1318, 0.2745, 0.8095], ["O", 0.2939, 0.0368, 0.6919], ["O", 0.0482, 0.2207, 0.6443], ["O", 0.8641, 0.1815, 0.5893], ["Ca", 0.4617, 0.3117, 0.7123], ["Ca", 0.3173, 0.2456, 0.8159], ["O", 0.0088, 0.1228, 0.7479], ["Ca", 0.0888, 0.3401, 0.7095], ["Ca", 0.1697, 0.0949, 0.7243], ["O", 0.1274, 0.7759, 0.755], ["Ca", 0.8455, 0.9888, 0.7182], ["Ca", 0.3647, 0.0327, 0.934], ["O", 0.9991, 0.998, 0.6881], ["Ca", 0.0897, 0.4206, 0.9382], ["Ca", 0.5604, 0.8005, 0.8332], ["Ca", 0.0382, 0.1397, 0.6042], ["Ca", 0.6557, 0.0791, 0.6132], ["N", 0.569, 0.7898, 0.9085], ["O", 0.6581, 0.6816, 0.8475], ["Ca", 0.0928, 0.4225, 0.6321], ["O", 0.0838, 0.6567, 0.6381], ["N", 0.6617, 0.3018, 0.7023], ["O", 0.4075, 0.7619, 0.7277], ["Ca", 0.5502, 0.9749, 0.7106], ["Ca", 0.807, 0.4878, 0.6189], ["Ca", 0.1885, 0.1561, 0.6636], ["O", 0.9591, 0.9163, 0.8098], ["Ca", 0.6799, 0.0132, 0.9318], ["O", 0.1481, 0.5155, 0.6801], ["Ca", 0.3057, 0.7668, 0.6201], ["Ca", 0.8166, 0.2981, 0.7357], ["Al", 0.0915, 0.9444, 0.8324], ["Ca", 0.0106, 0.5671, 0.864], ["Ca", 0.0775, 0.6021, 0.7845], ["O", 0.8737, 0.4221, 0.6589], ["Ca", 0.7144, 0.6733, 0.9406], ["O", 0.318, 0.6978, 0.8016], ["Ca", 0.7218, 0.7478, 0.6014], ["O", 0.151, 0.2737, 0.9625], ["O", 0.2553, 0.2972, 0.7006], ["Ca", 0.9394, 0.0955, 0.8274], ["O", 0.7831, 0.4533, 0.8572], ["O", 0.7022, 0.8528, 0.9634], ["O", 0.9801, 0.5096, 0.9114], ["O", 0.8583, 0.5688, 0.7884], ["O", 0.7761, 0.7759, 0.7417], ["Ca", 0.1999, 0.2554, 0.8818], ["O", 0.1571, 0.9913, 0.6329], ["Ca", 0.4551, 0.8183, 0.769], ["Ca", 0.4718, 0.7196, 0.9498], ["Al", 0.0336, 0.5709, 0.6692], ["O", 0.3357, 0.567, 0.6324], ["Ca", 0.7472, 0.5358, 0.6835], ["O", 0.8343, 0.2056, 0.9614], ["Ca", 0.7606, 0.7662, 0.8864], ["O", 0.2553, 0.0154, 0.8168], ["Al", 0.6747, 0.0738, 0.7807], ["O", 0.4256, 0.3061, 0.6504], ["O", 0.155, 0.9049, 0.9648], ["O", 0.1925, 0.8534, 0.589], ["O", 0.2268, 0.1327, 0.9147], ["O", 0.847, 0.6176, 0.9653], ["Ca", 0.2768, 0.9877, 0.773], ["O", 0.3596, 0.1931, 0.752], ["O", 0.7822, 0.6603, 0.6404], ["Ca", 0.2377, 0.4972, 0.8279], ["O", 0.5538, 0.3458, 0.8116], ["O", 0.8646, 0.2073, 0.6979], ["O", 0.6319, 0.5328, 0.902], ["O", 0.3444, 0.6925, 0.8573], ["Al", 0.2784, 0.0118, 0.608], ["Ca", 0.355, 0.4576, 0.6687], ["Ca", 0.5735, 0.6989, 0.7204], ["O", 0.4979, 0.038, 0.7782], ["Ca", 0.0387, 0.7082, 0.9364], ["O", 0.8482, 0.6358, 0.5863], ["N", 0.7141, 0.9783, 0.8055], ["O", 0.0825, 0.063, 0.8562], ["Ca", 0.4585, 0.5724, 0.8838], ["N", 0.5123, 0.5416, 0.5894], ["Ca", 0.7946, 0.38, 0.8157], ["Ca", 0.2773, 0.8251, 0.8322], ["O", 0.4168, 0.007, 0.6236], ["O", 0.6145, 0.1831, 0.9182], ["Ca", 0.1768, 0.668, 0.7224], ["Ca", 0.0275, 0.2875, 0.7744], ["Ca", 0.9984, 0.7926, 0.6141], ["O", 0.1928, 0.3709, 0.5898], ["Ca", 0.5711, 0.2857, 0.7709], ["O", 0.5556, 0.5593, 0.6888], ["Ca", 0.4776, 0.3376, 0.6083], ["Ca", 0.8368, 0.0517, 0.6616], ["Ca", 0.6481, 0.2435, 0.9572], ["O", 0.2457, 0.6146, 0.9644], ["O", 0.4197, 0.2108, 0.9648], ["O", 0.355, 0.391, 0.853], ["Ca", 0.8469, 0.9291, 0.7741], ["O", 0.6591, 0.3169, 0.5915], ["O", 0.6607, 0.8772, 0.6906], ["O", 0.9327, 0.8372, 0.918], ["O", 0.5047, 0.5375, 0.9634], ["Ca", 0.6302, 0.7331, 0.6572], ["O", 0.3069, 0.1525, 0.5879], ["O", 0.2317, 0.8429, 0.9106], ["Ca", 0.5816, 0.4463, 0.8501], ["O", 0.0293, 0.4774, 0.8249], ["N", 0.6984, 0.4118, 0.7254], ["O", 0.6719, 0.1378, 0.6575], ["Ca", 0.4632, 0.1324, 0.6616], ["O", 0.0559, 0.4571, 0.7454], ["O", 0.2651, 0.4526, 0.9098], ["O", 0.5107, 0.9884, 0.9621], ["O", 0.7021, 0.9041, 0.6275], ["O", 0.6853, 0.0096, 0.7479], ["O", 0.998, 0.659, 0.6939], ["Al", 0.7739, 0.2719, 0.6791], ["Ca", 0.1149, 0.9229, 0.8882], ["Ca", 0.8445, 0.6882, 0.8224], ["O", 0.3216, 0.6624, 0.5849], ["Ca", 0.3566, 0.3464, 0.939], ["O", 0.7871, 0.2559, 0.7794], ["Ca", 0.7439, 0.4016, 0.8997], ["Ca", 0.0909, 0.8705, 0.6749]]}, "definitions": "The barrier for holes is the channel's valence edge less the insulator's, and that for electrons is the insulator's conduction edge less the channel's. By our own rule, the glass's valence edge passes over one filled level for every 20 anions, which in oxides usually puts it 0.2 to 0.7 eV under the highest, and with nitrogen can put it further. Its conduction edge passes over up to as many empty levels that are spread over fewer than ten atoms.", "notes_on_the_results": {"why_null": "Most of this design's stacks have no gap, so charge can cross their interfaces and pin the line-up. The mean barriers are left null, as are those of each stack with no gap."}, "run_times": ["r²SCAN and HSE06 on the channel's crystal (4 atoms): 11 s on 16 vCPUs (Intel Xeon).", "melt, quench and vibrations of the glass with PET-MAD, 6 runs (116 atoms): 1,103 to 1,540 s each on 4 vCPUs (AMD EPYC, Intel Xeon).", "r²SCAN relaxation of the glass in the DFT code, 6 runs (116 atoms): 385 to 1,664 s each on 16 vCPUs (Intel Xeon).", "levels of the glass in the DFT code, once with HSE06 and twice with dielectric-dependent PBE0, 6 runs (116 atoms): 487 to 954 s each on 16 vCPUs (Intel Xeon).", "melt and quench of the insulator on the channel with PET-MAD, 10 runs (297 atoms): 513 to 1,358 s each on 16 vCPUs (AMD EPYC, Intel Xeon).", "r²SCAN relaxation of the stack in the DFT code, 10 runs (387 atoms): 1,039 to 2,640 s each on 16 vCPUs (Intel Xeon)."]}